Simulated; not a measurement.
{"formula": "MoBr4", "space_group": "Cmc2_1", "property": "relaxed structure and formation energy", "method": {"name": "r²SCAN+U+rVV10 (U = 2.7 eV on Mo)", "program": "dft", "known_error": "On oxides and halides with a U in our tests, it missed measured formation enthalpies by 0.03 eV per atom and volumes by 2% on average. Its competing phases and elements may have used any of our builds. Put on one zero, their energies agreed within 0.13 meV per atom in nine of ten, but about one magnetic run in fifty ended in another state."}, "notes": ["A learned potential took the relaxation's first steps, and DFT finished it. No distortion of lower symmetry was looked for, except any that an order of spins or orbitals brings, so the crystal may be unstable against one.", "The hull is built from a list of measured and predicted phases of these elements, in the same method. Most of those were relaxed by a learned potential and then loosely by DFT, which in a few left the potential's cell as it was.", "The energies of the metals with a U, and of O₂, F₂ and Cl₂, each have a shift that is fitted to measured formation enthalpies.", "A label such as Mo1 counts that element's sites, in the structure's order.", "The formation energy is relative to Mo's fitted energy and solid Br₂.", "r²SCAN+U+rVV10 can choose the wrong magnetic order, or give one to a crystal that really has none.", "With a U, an order of the d orbitals can distort a crystal far more than it really does."], "caution": "Some of these results are doubtful; see the notes after them.", "structure": {"cell": {"a": 7.525, "b": 12.089, "c": 12.777}, "sites": [["Mo", "4a", 0, 0.1274, 0.7603], ["Mo", "4a", 0, 0.373, 0.2605], ["Br", "4a", 0, 0.004, 0.9167], ["Br", "4a", 0, 0.2511, 0.6041], ["Br", "4a", 0, 0.2518, 0.1043], ["Br", "4a", 0, 0.4978, 0.4144], ["Br", "8b", 0.2479, 0.2531, 0.3458], ["Br", "8b", 0.2492, 0.4928, 0.1747]], "relaxed_in": "r²SCAN+U+rVV10 (U = 2.7 eV on Mo)", "before_relaxation": {"source": "a calculated one from the Open Quantum Materials Database", "space_group": "Cmc2_1", "cell": {"a": 6.971, "b": 12.519, "c": 13.515}, "sites": [["Mo", "8b", 0.2109, 0.1237, 0], ["Br", "4a", 0, 0.0109, 0.4144], ["Br", "4a", 0, 0.2582, 0.0858], ["Br", "4a", 0, 0.2618, 0.5731], ["Br", "4a", 0, 0.4907, 0.4267], ["Br", "8b", 0.2402, 0.2347, 0.8495], ["Br", "8b", 0.2412, 0.013, 0.1505]]}}, "values": {"formation_energy_eV_per_atom": -0.612, "energy_above_hull_meV_per_atom": 104, "band_gap_eV": 0.06, "gap_is_direct": false, "least_direct_gap_eV": 0.19, "density_g_per_cm3": 4.75, "volume_Å3_per_atom": 29.06, "magnetic_order": "ferromagnetic", "kind_of_order_is_decided_in_this_method": false, "net_moment_μB_per_formula_unit": 2.0, "dimensions_of_bonding": 1, "is_polar": true, "nearest_neighbours_Å": {"Mo–Br": 2.48}, "neighbours": {"Mo1 and Mo2": "6 Br at 2.48 to 2.62 Å [MoBr₆ octahedron]", "Br1, Br2, Br3 and Br4": "1 Mo at 2.48 to 2.49 Å", "Br5 and Br6": "2 Mo at 2.60 to 2.62 Å (92° apart)"}, "shortest_distances_of_other_pairs_Å": {"Mo–Mo": 3.76}, "lowest_mixture_of_other_formulas": [{"formula": "MoBr3", "space_group": "R-3", "share_of_atoms": 0.8, "formation_energy_eV_per_atom": -0.895, "structure_is_by_analogy": true}, {"formula": "Br2", "share_of_atoms": 0.2}], "energy_above_that_mixture_meV_per_atom": 104}, "measured": ["Measured on MoBr4 (phase not stated): formation enthalpy -321 kJ/mol.", "Measured on MoBr4 (phase not stated): formation enthalpy -76.8 kcal/mol (298 K)."], "notes_on_the_results": {"notes": ["The crystal's structure is within 0.1 Å of space group Pmc2_1.", "Through its 6 Br, each Mo shares edges with 2 Mo.", "The strongest bonds, judged by their lengths, form chains, and the shortest contact between those is Br–Br at 3.73 Å.", "Another structure of this formula, one built by analogy with a form of MoCl₄, in space group P2/c, lies 23 meV per atom below the crystal. That structure has a formation energy of −0.636 eV per atom and 29.3 Å³ per atom, and is listed with 30 atoms in its primitive cell. On its own mesh of k-points, that structure's gap is 0.1 eV in r²SCAN+U+rVV10 (a full calculation may find another magnetic order, and a gap that differs by about 1 eV).", "The magnetic order is undecided, since the lowest states are too close to rank with confidence.", "The gap depends on the order: in r²SCAN+U+rVV10 and on the same k-points, another state, with opposed spins and no net moment, has a gap of 0.27 eV.", "Occupations of the d shells' natural orbitals, out of 1 for each spin, with U = 2.7 eV on Mo: Mo1, majority 0.99, 0.98, 0.70, 0.48, 0.41 and minority 0.37, 0.32, 0.15, 0.14, 0.08; Mo2, majority 0.99, 0.97, 0.51, 0.50, 0.43 and minority 0.40, 0.35, 0.18, 0.16, 0.09.", "The electrons with a U may settle in several states, and this is the lowest that a search found in this cell. The orbitals with a U have less symmetry than the starting structure, and the atoms were free to follow.", "The band gap is indirect, from the zone-boundary point k = (0, 1, 0) to the zone-boundary point k = (0.5, 0.5, 0). Both edges of the gap belong to the majority spin. The least direct gap within one spin lies at a point near k = (0.52, 0.01, 0). Here k is in the reciprocal axes of the conventional cell.", "A U works against bonds between atoms of Mo or W, and favours moments in their place. In our tests the U stretched the Mo–Mo pairs of four halides 0.6 to 0.7 Å beyond their measured lengths, which r²SCAN alone missed by 0.2 to 0.3. It stretched two other crystals' by 0.2, and left several as they were. In this crystal, atoms of Mo or W have moments, and their polyhedra share edges or faces. Not all such neighbours really bond. But if these do, their moments, their couplings and the gap may be false, and a form with shorter bonds may be more stable.", "The gap in r²SCAN+U+rVV10 may be too narrow, but a U on Mo or W can also open a gap in a crystal that is really a metal."]}, "run_times": {"relaxation_and_ground_state": ["The learned potential PET-MAD, first guess at the structure, which DFT may not use (20 atoms): 8 s on 4 vCPUs (Intel Xeon).", "r²SCAN+U+rVV10 single point, 5 runs (20 atoms, 16 k-points, spin-polarised): 2.5 to 6.3 min each on 4 vCPUs (Intel Xeon), summing to 23 min.", "r²SCAN+U+rVV10 search for the lowest filling of the orbitals, 3 runs (20 atoms, spin-polarised, light settings): from 9.8 min to 31 min (both of those: 4 k-points) on 4 vCPUs (Intel Xeon), summing to 65 min.", "r²SCAN+U+rVV10 single point, 33 runs: from 12 s (20 atoms, 32 k-points, light settings) to 6.0 min (40 atoms, 16 k-points, spin-polarised, light settings) on 16 vCPUs, summing to 43 min.", "r²SCAN+U+rVV10 single point, 7 runs (20 atoms, 12 k-points, spin-polarised, light settings): 36 to 76 s each on 4 vCPUs (Intel Xeon), summing to 6.3 min.", "r²SCAN+U+rVV10 relaxation, 17 runs (spin-polarised): from 69 s (20 atoms, 32 k-points, 11 steps) to 11 min (20 atoms, 60 k-points, 17 steps) on 16 vCPUs, summing to 65 min.", "r²SCAN+U+rVV10 single point with band energies, 2 runs (20 atoms, 192 k-points, spin-polarised): 2.8 min (bands at 26 k-points) and 2.9 min (bands at 126 k-points) on 16 vCPUs (Intel Xeon).", "Together these used 37 vCPU-hours."]}}